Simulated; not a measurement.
{"formula": "Pd2ZrSi", "space_group": "Cmcm", "property": "optical response and colour of a metal", "method": {"name": "r²SCAN", "program": "dft", "known_error": "In our tests on 21 metals, its reflectance near 633 nm missed the measured one by 4 percentage points in the median, but by 19 to 28 in copper, TiN and AuAl₂, and in an earlier test by 38 in VN."}, "notes": ["The spectrum is that of independent particles, without local fields or spin–orbit coupling. The free electrons' damping isn't calculated, but taken as 0.1 eV. The transitions between bands are smeared by 0.1 eV, and their lifetimes, which would smooth peaks and dips, are left out.", "A reflectance is a flat surface's at normal incidence, and the colour is that of its mirror reflection in daylight. They and ε are means over polarisations. The film is free-standing and has that mean ε, and the sunlight is AM1.5G. The sphere is far smaller than the wavelength, and a value for a range is a mean over photon energy.", "The lowest plasmon is taken as the first energy at which ε₁ rises through zero with an ε₂ under 2, or under 5 if that zero is sharp. The strongest peak of energy loss can lie far higher. Over 8 eV ε₁ often grazes zero, so the plasmon can be many eV wide, and another zero could have counted. Its energy hasn't been tested against measurement."], "structure": {"cell": {"a": 3.832, "b": 9.651, "c": 6.938}, "sites": [["Pd", "8f", 0, 0.1405, 0.0514], ["Zr", "4c", 0, 0.4407, 0.25], ["Si", "4c", 0, 0.7257, 0.25]], "relaxed_in": "r²SCAN", "starting_structure": "a guess, made by putting other elements into a known structure and scaling its cell"}, "values": {"unscreened_plasma_energy_of_free_electrons_eV": 3.72, "least_unscreened_plasma_energy_over_polarisations_eV": 3.04, "polarisation_of_plasmon_and_onset": "along a", "lowest_plasmon_eV": 17.43, "interband_onset_eV": null, "reflectance_percent": {"450 nm": 51, "550 nm": 53, "633 nm": 52, "650 nm": 52}, "permittivity_at_633_nm": {"ε1": 3.6, "ε2": 22}, "interband_ε2": {"0.5 eV": 38, "0.75 eV": 28, "1 eV": 20, "1.25 eV": 23, "1.5 eV": 27, "2 eV": 21, "3 eV": 13, "5 eV": 7.8}, "colour_CIELAB": {"L*": 78, "a*": -2, "b*": 2, "C*": 3}, "sunlight_absorbed_by_an_opaque_piece_percent": 46, "daylight_through_a_10_nm_film_percent": 21, "width_of_hyperbolic_range_eV": 0.0, "absorption_of_a_small_sphere_in_water_um2_per_um3": {"400 to 700 nm": 14, "700 to 1350 nm": 4.8}, "mean_interband_ε2_from_800_to_2500_nm": 26}, "ground_state": {"method": "r²SCAN", "program": "dft", "energy_above_hull_meV_per_atom": 63, "magnetic_order": "none"}, "notes_on_the_results": {"notes": ["The free electrons' plasma energy is 3.72 eV (4.1 along a, 3.0 along b and 4.0 along c). The plasmon is given for light polarised along a, where the crystal conducts best. That polarisation's ε₁ first rises through zero at 0.95 eV, but with an ε₂ of 22 that is too damped to count as a plasmon. The lowest zero that is sharp, or has little loss, is the plasmon at 17.43 eV.", "Up to 8 eV, the mean ε₂ of the transitions between bands has a local peak of 27 at 1.5 eV. For light polarised along a, the ε₂ of the transitions between bands is already over 1 at 0.3 eV, the lowest energy that is looked at, so no onset is given. A clear window, in which it stays under 1 just above the plasmon, is looked for only where the plasmon lies under 5 eV.", "At 633 nm, by axis, ε is 3.0 + 23i along a, 2.5 + 27i along b and 5.4 + 15i along c. Depending on the polarisation, it reflects 54% along a, 57% along b and 44% along c, a contrast of 13 points.", "The absorption of a small sphere of it in water has no strong, clear peak between 0.5 and 5 eV, but rises to 62 μm² per μm³ by 5 eV. The sphere's plasmon needs ε₁ near −3.5 and a small ε₂.", "From 6.29 eV to 7.70 eV, ε₁ is negative for one polarisation and positive for another, and that is the widest of several such stretches. But to count as hyperbolic it has to be larger in size than ε₂ in both, and no such range is 0.05 eV wide. Within that stretch it comes nearest at 7.28 eV, where ε is −1.7 + 5.6i along a, −0.49 + 4.8i along b and 1.0 + 5.7i along c."]}, "run_times": {"this_property": ["r²SCAN single point with independent-particle optics (8 atoms, 540 k-points, 270-point k-mesh for the optics, 123 bands, k·p interpolation between the k-points): 74 s on 4 vCPUs (AMD EPYC)."]}}